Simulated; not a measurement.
{"formula": "SnGeS3", "space_group": "P2_1/c", "property": "infrared spectrum", "method": {"name": "r²SCAN+rVV10, from the harmonic vibrations at Γ and the Born charges, with the response to a field in r²SCAN", "program": "dft", "known_error": "In our tests of r²SCAN on 200 measured infrared and Raman lines of 41 crystals, half of the frequencies were within 1.6% and nine in ten within 7%, soft ones worst, but no intensity was compared with a measurement."}, "notes": ["By symmetry, the optical modes are 15Ag + 15Bg, seen in Raman spectra alone; and 14Au + 13Bu, seen in infrared spectra alone.", "Only a few kinds of bond are examined in naming a mode's motion, so it may also stretch others.", "The lines are at their harmonic, transverse frequencies. Stability away from Γ wasn't calculated. Intensities are areas, averaged over directions and for a mole of the formula as it's written. A relative one has the largest as 100, and is null where symmetry forbids the line. Brackets give the direction of the field that is absorbed. Only the main shares of the kinetic energy are given.", "The values leave out spin–orbit coupling.", "The remaining notes are on the crystal's structure and ground state.", "The gap in r²SCAN+rVV10 is typically 20 to 30% too narrow, by our tests."], "caution": "Some of these results are doubtful; see the notes after them.", "structure": {"cell": {"a": 7.312, "b": 10.14, "c": 6.849, "beta": 105.2}, "sites": [["Sn", "4e", 0.1234, 0.0802, 0.2743], ["Ge", "4e", 0.3177, 0.7093, 0.4966], ["S", "4e", 0.0529, 0.6769, 0.9196], ["S", "4e", 0.2225, 0.5054, 0.415], ["S", "4e", 0.4907, 0.2159, 0.6873]], "relaxed_in": "r²SCAN+rVV10", "starting_structure": "a measured one from the Crystallography Open Database"}, "values": {"infrared_active_lines": 27, "strongest_line_cm-1": 342, "its_intensity_km_per_mol": 287, "total_intensity_km_per_mol": 2018, "highest_polar_longitudinal_frequency_cm-1": 439, "lines": [{"frequency_cm-1": 33, "symmetry": "Ag", "relative_intensity": null, "raman_active": true, "kinetic_energy": "Sn 87%"}, {"frequency_cm-1": 42, "symmetry": "Au (∥ b)", "relative_intensity": 30, "raman_active": false, "kinetic_energy": "Sn 80%"}, {"frequency_cm-1": 50, "symmetry": "Bg", "relative_intensity": null, "raman_active": true, "kinetic_energy": "Sn 90%"}, {"frequency_cm-1": 53, "symmetry": "Ag", "relative_intensity": null, "raman_active": true, "kinetic_energy": "S 54%, Ge 25%, Sn 22%"}, {"frequency_cm-1": 61, "symmetry": "Bu (⊥ b)", "relative_intensity": 16, "raman_active": false, "kinetic_energy": "Sn 56%, Ge 32%"}, {"frequency_cm-1": 62, "symmetry": "Au (∥ b)", "relative_intensity": 40, "raman_active": false, "kinetic_energy": "Sn 71%, S 27%"}, {"frequency_cm-1": 63, "symmetry": "Au (∥ b)", "relative_intensity": 23, "raman_active": false, "kinetic_energy": "Sn 64%, S 27%"}, {"frequency_cm-1": 68, "symmetry": "Ag", "relative_intensity": null, "raman_active": true, "kinetic_energy": "S 35%, Sn 35%, Ge 30%"}, {"frequency_cm-1": 71, "symmetry": "Ag", "relative_intensity": null, "raman_active": true, "kinetic_energy": "Ge 40%, S 31%, Sn 29%"}, {"frequency_cm-1": 74, "symmetry": "Bg", "relative_intensity": null, "raman_active": true, "kinetic_energy": "Sn 50%, S 26%, Ge 23%"}, {"frequency_cm-1": 75, "symmetry": "Bu (⊥ b)", "relative_intensity": 2, "raman_active": false, "kinetic_energy": "Sn 51%, S 43%"}, {"frequency_cm-1": 81, "symmetry": "Bg", "relative_intensity": null, "raman_active": true, "kinetic_energy": "Sn 61%, S 27%"}, {"frequency_cm-1": 83, "symmetry": "Ag", "relative_intensity": null, "raman_active": true, "kinetic_energy": "Sn 75%"}, {"frequency_cm-1": 89, "symmetry": "Bg", "relative_intensity": null, "raman_active": true, "kinetic_energy": "Sn 43%, S 31%, Ge 26%"}, {"frequency_cm-1": 107, "symmetry": "Au (∥ b)", "relative_intensity": 25, "raman_active": false, "kinetic_energy": "S 71%, Ge 19%"}, {"frequency_cm-1": 108, "symmetry": "Bu (⊥ b)", "relative_intensity": 3, "raman_active": false, "kinetic_energy": "S 63%, Sn 26%"}, {"frequency_cm-1": 108, "symmetry": "Ag", "relative_intensity": null, "raman_active": true, "kinetic_energy": "S 80%, Ge 18%"}, {"frequency_cm-1": 112, "symmetry": "Ag", "relative_intensity": null, "raman_active": true, "kinetic_energy": "Ge 38%, Sn 31%, S 31%"}, {"frequency_cm-1": 130, "symmetry": "Bu (⊥ b)", "relative_intensity": 0, "raman_active": false, "kinetic_energy": "Ge 62%, S 36%"}, {"frequency_cm-1": 132, "symmetry": "Bg", "relative_intensity": null, "raman_active": true, "kinetic_energy": "S 47%, Ge 38%, Sn 15%"}, {"frequency_cm-1": 134, "symmetry": "Au (∥ b)", "relative_intensity": 8, "raman_active": false, "kinetic_energy": "S 59%, Ge 37%"}, {"frequency_cm-1": 135, "symmetry": "Bu (⊥ b)", "relative_intensity": 10, "raman_active": false, "kinetic_energy": "Sn 56%, S 25%, Ge 19%"}, {"frequency_cm-1": 142, "symmetry": "Bg", "relative_intensity": null, "raman_active": true, "kinetic_energy": "S 57%, Ge 33%"}, {"frequency_cm-1": 147, "symmetry": "Bg", "relative_intensity": null, "raman_active": true, "kinetic_energy": "S 55%, Ge 28%, Sn 17%"}, {"frequency_cm-1": 153, "symmetry": "Bu (⊥ b)", "relative_intensity": 75, "raman_active": false, "kinetic_energy": "S 83%"}, {"frequency_cm-1": 153, "symmetry": "Au (∥ b)", "relative_intensity": 28, "raman_active": false, "kinetic_energy": "S 71%, Ge 24%"}, {"frequency_cm-1": 162, "symmetry": "Au (∥ b)", "relative_intensity": 5, "raman_active": false, "kinetic_energy": "S 62%, Ge 32%"}, {"frequency_cm-1": 162, "symmetry": "Ag", "relative_intensity": null, "raman_active": true, "kinetic_energy": "S 94%"}, {"frequency_cm-1": 179, "symmetry": "Ag", "relative_intensity": null, "raman_active": true, "kinetic_energy": "S 71%, Ge 22%"}, {"frequency_cm-1": 186, "symmetry": "Bg", "relative_intensity": null, "raman_active": true, "kinetic_energy": "S 97%"}, {"frequency_cm-1": 189, "symmetry": "Bu (⊥ b)", "relative_intensity": 34, "raman_active": false, "kinetic_energy": "S 93%"}, {"frequency_cm-1": 193, "symmetry": "Au (∥ b)", "relative_intensity": 24, "raman_active": false, "kinetic_energy": "S 74%, Ge 20%"}, {"frequency_cm-1": 195, "symmetry": "Ag", "relative_intensity": null, "raman_active": true, "kinetic_energy": "S 96%"}, {"frequency_cm-1": 221, "symmetry": "Bu (⊥ b)", "relative_intensity": 13, "raman_active": false, "kinetic_energy": "S 94%"}, {"frequency_cm-1": 221, "symmetry": "Bg", "relative_intensity": null, "raman_active": true, "kinetic_energy": "S 87%"}, {"frequency_cm-1": 229, "symmetry": "Au (∥ b)", "relative_intensity": 0, "raman_active": false, "kinetic_energy": "S 75%, Ge 23%"}, {"frequency_cm-1": 231, "symmetry": "Bg", "relative_intensity": null, "raman_active": true, "kinetic_energy": "S 72%, Ge 26%"}, {"frequency_cm-1": 255, "symmetry": "Au (∥ b)", "relative_intensity": 1, "raman_active": false, "kinetic_energy": "S 85%"}, {"frequency_cm-1": 258, "symmetry": "Ag", "relative_intensity": null, "raman_active": true, "kinetic_energy": "S 90%"}, {"frequency_cm-1": 258, "symmetry": "Bu (⊥ b)", "relative_intensity": 57, "raman_active": false, "kinetic_energy": "S 86%"}, {"frequency_cm-1": 259, "symmetry": "Bg", "relative_intensity": null, "raman_active": true, "kinetic_energy": "S 86%"}, {"frequency_cm-1": 341, "symmetry": "Ag", "relative_intensity": null, "raman_active": true, "kinetic_energy": "S 76%, Ge 24%", "motion": "stretches Ge–S"}, {"frequency_cm-1": 342, "symmetry": "Bu (⊥ b)", "relative_intensity": 100, "raman_active": false, "kinetic_energy": "S 79%, Ge 21%", "motion": "stretches Ge–S"}, {"frequency_cm-1": 350, "symmetry": "Au (∥ b)", "relative_intensity": 5, "raman_active": false, "kinetic_energy": "S 68%, Ge 32%", "motion": "stretches Ge–S"}, {"frequency_cm-1": 351, "symmetry": "Bg", "relative_intensity": null, "raman_active": true, "kinetic_energy": "S 69%, Ge 31%", "motion": "stretches Ge–S"}, {"frequency_cm-1": 358, "symmetry": "Bu (⊥ b)", "relative_intensity": 9, "raman_active": false, "kinetic_energy": "S 93%", "motion": "stretches Ge–S"}, {"frequency_cm-1": 363, "symmetry": "Ag", "relative_intensity": null, "raman_active": true, "kinetic_energy": "S 92%", "motion": "stretches Ge–S"}, {"frequency_cm-1": 366, "symmetry": "Bg", "relative_intensity": null, "raman_active": true, "kinetic_energy": "S 97%", "motion": "stretches Ge–S"}, {"frequency_cm-1": 370, "symmetry": "Au (∥ b)", "relative_intensity": 21, "raman_active": false, "kinetic_energy": "S 91%", "motion": "stretches Ge–S"}, {"frequency_cm-1": 381, "symmetry": "Au (∥ b)", "relative_intensity": 82, "raman_active": false, "kinetic_energy": "S 70%, Ge 29%", "motion": "stretches Ge–S"}, {"frequency_cm-1": 384, "symmetry": "Ag", "relative_intensity": null, "raman_active": true, "kinetic_energy": "S 65%, Ge 34%", "motion": "stretches Ge–S"}, {"frequency_cm-1": 391, "symmetry": "Bg", "relative_intensity": null, "raman_active": true, "kinetic_energy": "S 72%, Ge 27%", "motion": "stretches Ge–S"}, {"frequency_cm-1": 401, "symmetry": "Bu (⊥ b)", "relative_intensity": 1, "raman_active": false, "kinetic_energy": "S 70%, Ge 29%", "motion": "stretches Ge–S"}, {"frequency_cm-1": 402, "symmetry": "Au (∥ b)", "relative_intensity": 1, "raman_active": false, "kinetic_energy": "S 74%, Ge 26%", "motion": "stretches Ge–S"}, {"frequency_cm-1": 413, "symmetry": "Bg", "relative_intensity": null, "raman_active": true, "kinetic_energy": "S 70%, Ge 30%", "motion": "stretches Ge–S"}, {"frequency_cm-1": 417, "symmetry": "Bu (⊥ b)", "relative_intensity": 89, "raman_active": false, "kinetic_energy": "S 59%, Ge 41%", "motion": "stretches Ge–S"}, {"frequency_cm-1": 423, "symmetry": "Ag", "relative_intensity": null, "raman_active": true, "kinetic_energy": "S 63%, Ge 37%", "motion": "stretches Ge–S"}]}, "ground_state": {"method": "r²SCAN+rVV10", "program": "dft", "energy_above_hull_meV_per_atom": 0, "magnetic_order": "none"}, "notes_on_the_results": {"notes": ["The second strongest line, at 417 cm⁻¹, is 89% as strong as the strongest, so a small error could make them change places.", "The Born charges, as means over directions and each element's atoms, are 3.44 for Sn, 2.79 for Ge and −2.08 for S. A line's dipole needn't follow from the mean Born charges, since their principal values run from 2.37 to 4.26 for Sn and from −3.77 to −0.69 for S.", "The remaining notes are on the crystal's structure and ground state.", "Learned potentials relaxed some other structures of this formula and put them higher, and DFT didn't calculate them, so one may still be lower."]}, "run_times": {"this_property": ["r²SCAN+rVV10 finite-difference Γ-point phonons with their ground state (20 atoms, 32 k-points): 2.9 min on 16 vCPUs (AMD EPYC).", "r²SCAN DFPT permittivity and Born charges with their ground state (20 atoms, 32 k-points, further k-points of its own for the field's response): 51 s on 16 vCPUs (AMD EPYC).", "Together these used 60 vCPU-minutes."]}}